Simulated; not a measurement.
{"formula": "KAc(CN2)2", "space_group": "I422", "property": "Bader charges", "method": {"name": "r²SCAN, with Bader's analysis of the density", "program": "our DFT code", "known_error": "In our tests on over 100 crystals, our DFT code's and VASP's mean charges of an element differed by 0.01 e in the median, and by about 0.3 e at most, in perchlorates, where our DFT code's match a calculation with all the electrons."}, "notes": ["A Bader charge is not an oxidation state: in a salt it's usually smaller, and in an alloy it also counts how the atoms share the space.", "Our own script averages the atoms' charges, and gives any maximum of the density on a bond between two like atoms of a non-metal or metalloid to those atoms.", "The values leave out spin–orbit coupling.", "The remaining notes are on the crystal's structure and ground state.", "The gap in r²SCAN is typically 20 to 30% too narrow, by our tests."], "structure": {"cell": {"a": 5.878, "c": 6.761}, "sites": [["K", "2a", 0, 0, 0], ["Ac", "2b", 0, 0, 0.5], ["C", "4d", 0, 0.5, 0.25], ["N", "8j", 0.148, 0.648, 0.25]], "relaxed_in": "r²SCAN", "starting_structure": "a calculated one from the Alexandria database"}, "values": {"mean_charges_e": {"K": 0.81, "Ac": 2.3, "C": 1.69, "N": -1.62}, "mean_basin_volumes_Å3": {"K": 16.5, "Ac": 22.7, "C": 6.1, "N": 16.4}}, "ground_state": {"method": "r²SCAN", "program": "our DFT code", "energy_above_hull_meV_per_atom": 9, "magnetic_order": "none"}, "run_times": {"this_property": ["Our DFT code, r²SCAN single point with Bader charges (8 atoms, 7×7×7 k-mesh): 7 s on 4 vCPUs (AMD EPYC)."]}}